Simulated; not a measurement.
{"formula": "BaCa5Te6", "space_group": "C2/m", "property": "point defect", "of": {"defect": "La on Ca's site", "site": ["Ca", "4g", 0, 0.3323, 0]}, "method": {"name": "r²SCAN+rVV10 supercell at one k-point, searched from several starting structures in PBEsol, corrected for its size, and set against HSE06's band edges", "program": "VASP 6.6.1, with our DFT code for the band edges and the permittivity, and pydefect 0.10.1 for the correction"}, "notes": ["Charges from +1 to −3 were calculated, in a supercell of 48 atoms whose images lie 12.1 Å apart. There, at one mean-value k-point, away from Γ, VASP relaxed 22 defect structures with PBEsol, and then, with r²SCAN+rVV10, the best at each charge that the defect held. A relaxation stops, often at its first step in the second functional, once it is predicted to gain under 4 meV more in the first or 8 meV in the second, and that gain is counted. One that runs out of steps may have up to 50 meV left. The size correction (after Kumagai and Oba) uses a static permittivity of 11.7 to 12.0 by axis. Of three sites it is on the one that is lowest at a charge of +1, by 0.01 and 0.02 eV in PBEsol. Its other charges were started only there, and on another site its levels may differ.", "Only the nearest neighbours are listed, so longer bonds may be left out.", "The remaining notes are on the crystal's structure and ground state.", "The gap in r²SCAN+rVV10 is typically 20 to 30% too narrow, by our tests.", "With spin–orbit coupling a gap in r²SCAN+rVV10 is usually too narrow, so it needn't be nearer the real one than the gap without."], "caution": "Some of these results are doubtful; see the notes after them.", "values": {"host_band_gap_eV": 2.26, "stable_charges": [1, 0], "further_charges_may_be_stable": true, "transition_levels": [{"charges": "+1/0", "above_valence_band_eV": 2.22, "below_conduction_band_eV": 0.04, "kind": "shallow donor"}], "formation_energy_with_fermi_level_at_valence_band_top_eV": {"+1": -1.67, "0": 0.55}, "formation_energy_with_fermi_level_in_mid_gap_eV": -0.54, "growth_for_these_energies": {"favours_the_defect": "most", "chemical_potentials_from_elements_at_0_K_eV": {"La": -0.03, "Ca": -0.19}, "in_equilibrium_with": ["the phases into which the crystal would decompose, in its place", "solid CaTe from the Materials Project", "solid LaTe from the Materials Project"]}}, "structure": {"cell": {"a": 7.926, "b": 13.724, "c": 7.918, "beta": 109.57}, "sites": [["Ba", "2a", 0, 0, 0], ["Ca", "2d", 0, 0.5, 0.5], ["Ca", "4g", 0, 0.3323, 0], ["Ca", "4h", 0, 0.1632, 0.5], ["Te", "4i", 0.2622, 0, 0.7416], ["Te", "8j", 0.2391, 0.3257, 0.7414]], "relaxed_in": "r²SCAN+rVV10", "starting_structure": "a calculated one from the Alexandria database"}, "ground_state": {"method": "r²SCAN+rVV10", "program": "our DFT code", "energy_above_hull_meV_per_atom": 25, "magnetic_order": "none"}, "notes_on_the_results": {"notes": ["Aligned by the mean electrostatic potential, HSE06's valence-band top lies 0.24 eV below r²SCAN+rVV10's, and its conduction-band bottom 0.18 eV above r²SCAN+rVV10's, whose gap is 1.84 eV with the supercell's settings. These values leave out spin–orbit coupling, which narrows the ground state's gap by 0.26 eV. Unless it is said below, a deep level stays put while those edges move, so its depth changes by that edge's shift.", "The level (+1/0) is shallow: no deeper state of its electron was found by a search that began in PBEsol, and a hydrogen-like model with a calculated band mass of 0.37 free-electron masses binds it by roughly 0.036 eV.", "At a charge of +1, it has 6 Te at 3.22 to 3.26 Å, where Ca had 6 Te at 3.22 Å.", "These energies put the crystal 25 meV per atom above its competing phases of other formulas, which is within the functional's error, so it is taken as level with them, which narrows the chemical potentials' range or fixes them.", "Where La has a partly filled d or f shell, its levels are less sure, since r²SCAN misplaces such a shell. At a charge of −1 the extra electrons spread widely from each of the search's usual starting structures that settled in PBEsol, whose conduction band lies too low. So four distorted starting structures were relaxed again at a k-point where that band lies 0.35 eV higher. None gave a settled structure with those electrons localised in the gap. A DX centre isn't ruled out.", "With the Fermi level at the valence-band top, the formation energy is 3.19 eV at a charge of −1, 5.98 eV at −2 and 9.01 eV at −3. By these runs those charges are never stable, and in a larger cell the defect may not keep them.", "With the Fermi level less than 1.67 eV above the valence-band top its energy is below zero, so it would form until it had pushed the Fermi level back."], "on_the_method": {"known_error": "Twenty donors' levels were 0.15 eV from measured ones on average, but the seven deeper than 0.1 eV were 0.4 off and the worst 1.4; formation energies were 0.5 eV off for Schottky and Frenkel pairs, nearly all in halides, and a like calculation of neutral oxygen vacancies was 0.8 eV off."}}, "run_times": {"this_property": ["Our DFT code, r²SCAN single point, 2 runs (12 atoms): 14 s (3×3×3 k-mesh) and 36 s (96 k-points) on 4 vCPUs (AMD EPYC).", "Our DFT code, r²SCAN single point with band energies, 2 runs (12 atoms, 3×3×3 k-mesh): 14 s (bands at 52 k-points) and 16 s (bands at 80 k-points) on 16 vCPUs (AMD EPYC).", "Our DFT code, r²SCAN single point with band energies (12 atoms, 3×3×3 k-mesh, bands at 26 k-points): 26 s on 4 vCPUs (AMD EPYC).", "Our DFT code, HSE06 single point with band energies, 2 runs (12 atoms, 3×3×3 k-mesh): 2.3 min (bands at 1 k-point) and 3.0 min (bands at 3 k-points) on 16 vCPUs (Intel Xeon).", "Our DFT code, r²SCAN single point with band energies (12 atoms, 60 k-points, bands at 4 k-points): 8 s on 4 vCPUs (AMD EPYC).", "Our DFT code, r²SCAN DFPT Γ-point phonons, permittivity and Born charges with their ground state (12 atoms, 36 k-points, further k-points of its own for the field's response): 2.3 min on 16 vCPUs (Intel Xeon).", "pydefect, finite-size charge corrections, 27 runs: 1 to 3 s each on 4 vCPUs (AMD EPYC), summing to 50 s.", "Its runs, timed or not, include those on the perfect crystal, and any on an element, but not those behind its hull of competing phases."]}}